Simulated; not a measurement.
{"formula": "PtCu4", "space_group": "I4/m", "property": "Bader charges", "method": {"name": "r²SCAN, with Bader's analysis of the density", "program": "our DFT code", "known_error": "In our tests on over 100 crystals, our DFT code's and VASP's mean charges of an element differed by 0.01 e in the median, and by about 0.3 e at most, in perchlorates, where our DFT code's match a calculation with all the electrons."}, "notes": ["A Bader charge is not an oxidation state: in a salt it's usually smaller, and in an alloy it also counts how the atoms share the space.", "Our own script averages the atoms' charges, and gives any maximum of the density on a bond between two like atoms of a non-metal or metalloid to those atoms.", "Electrons between the atoms, as in an electride, count as an atom's unless the density has a maximum there.", "The values leave out spin–orbit coupling."], "structure": {"cell": {"a": 5.759, "c": 3.716}, "sites": [["Pt", "2a", 0, 0, 0], ["Cu", "8h", 0.1967, 0.4042, 0]], "relaxed_in": "r²SCAN", "starting_structure": "a calculated one from the Alexandria database"}, "values": {"mean_charges_e": {"Pt": -0.73, "Cu": 0.18}, "mean_basin_volumes_Å3": {"Pt": 17.8, "Cu": 11.0}}, "ground_state": {"method": "r²SCAN", "program": "our DFT code", "energy_above_hull_meV_per_atom": 20, "magnetic_order": "none"}, "run_times": {"this_property": ["Our DFT code, r²SCAN single point with Bader charges (5 atoms, 1,296 k-points): 17 s on 4 vCPUs (AMD EPYC)."]}}